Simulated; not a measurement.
{"formula": "Mn2SnS6", "space_group": "C2/m", "property": "magnetic ordering temperature, exchange couplings and magnons", "method": {"name": "r²SCAN+rVV10 fit to collinear orders' energies, with a classical Monte Carlo", "program": "The DFT code and UppASD 6.0.2", "known_error": "On insulators in our tests, it came within a quarter of the measured ordering temperature for 8 of 17, and was mostly too high."}, "notes": ["The couplings are from the energies of collinear orders, with the relaxed crystal held. 25 runs were made, in cells of up to 27 atoms. The k-meshes have 120 to 400 points.", "The magnons are from linear spin-wave theory without anisotropy.", "The Curie–Weiss temperature is much rougher than an ordering temperature, and can have the wrong sign where couplings compete.", "A coupling's neighbours are the number of such pairs that an atom of its first site has, on average.", "With the same couplings, quantum spins S would have mean-field and Curie–Weiss temperatures (S + 1)/S times as large as these classical ones.", "For Cr, Mn, Fe and Ni, r²SCAN's couplings are about 1.2 to 2.2 times too strong (judging by Alaei et al., arXiv:2504.15764). Classical spins order too low, which partly hides that in the temperature.", "The values leave out spin–orbit coupling.", "The remaining notes are on the crystal's structure and ground state.", "Without a U, the gap in r²SCAN+rVV10 of a compound with moments on an open d shell can be several times too narrow.", "r²SCAN+rVV10 can choose the wrong magnetic order, or give one to a crystal that really has none."], "caution": "Some of these results are doubtful; see the notes after them.", "structure": {"cell": {"a": 13.09, "b": 3.481, "c": 8.176, "beta": 105.53}, "sites": [["Mn", "4i", 0.3286, 0, 0.6633], ["Sn", "2a", 0, 0, 0], ["S", "4i", 0.1499, 0, 0.5193], ["S", "4i", 0.1981, 0, 0.1547], ["S", "4i", 0.5156, 0, 0.784]], "relaxed_in": "r²SCAN+rVV10", "starting_structure": "a calculated one from the Alexandria database"}, "values": {"neel_temperature_K": 119, "mean_field_temperature_K": 267, "curie_weiss_temperature_K": 229, "model_keeps_the_order": true, "magnon_bandwidth_meV": 75, "fastest_magnon_speed_km_per_s": 4.5, "slowest_magnon_speed_km_per_s": 1.2, "mean_spins_with_what_they_induce_μB": {"Mn": 3.0}, "chief_couplings": [{"pair": "Mn–Mn", "distance_Å": 3.38, "neighbours": 2, "spins": "parallel", "J_meV": 15.0}, {"pair": "Mn–Mn", "distance_Å": 3.48, "neighbours": 2, "spins": "parallel", "J_meV": 18.4}, {"pair": "Mn–Mn", "distance_Å": 5.8, "neighbours": 1, "spins": "parallel", "J_meV": 0.19}, {"pair": "Mn–Mn", "distance_Å": 5.97, "neighbours": 2, "spins": "parallel", "J_meV": 0.8}, {"pair": "Mn–Mn", "distance_Å": 6.1, "neighbours": 1, "spins": "opposed", "J_meV": -5.0}, {"pair": "Mn–Mn", "distance_Å": 6.61, "neighbours": 2, "spins": "opposed", "J_meV": 0.37}, {"pair": "Mn–Mn", "distance_Å": 6.77, "neighbours": 4, "spins": "parallel", "J_meV": 0.3}, {"pair": "Mn–Mn", "distance_Å": 6.77, "neighbours": 2, "spins": "parallel", "J_meV": 0.25}, {"pair": "Mn–Mn", "distance_Å": 6.96, "neighbours": 2, "spins": "parallel", "J_meV": -3.0}, {"pair": "Mn–Mn", "distance_Å": 7.03, "neighbours": 2, "spins": "opposed", "J_meV": 0.13}, {"pair": "Mn–Mn", "distance_Å": 10.41, "neighbours": 4, "spins": "opposed", "J_meV": -0.23}]}, "ground_state": {"method": "r²SCAN+rVV10", "program": "dft", "energy_above_hull_meV_per_atom": 28, "magnetic_order": "antiferromagnetic"}, "notes_on_the_results": {"notes": ["They are fitted to E = −Σ J e·e over pairs of unit vectors, so a positive J favours parallel spins. There are 11 couplings, out to 10.4 Å, which take in those of longer bonds. The fit misses the energies by 0.10 meV per spin, where those energies span 59 meV per spin.", "All of one atom's couplings add up to: Mn +69.0 meV. In such a sum each counts as positive where it favours this order. In the model, parallel spins lie 4.9 meV per spin above this order, with the structure held.", "In the model this order is stable against every small turn, so no spiral, canting or other order lies lower.", "In one direction its order has next to no stiffness, since its layers or chains are hardly coupled or since couplings cancel, and a lone layer or chain of such spins never quite orders. So the Monte Carlo's figure is only an estimate: the temperature at which the order spreads across the finite sample that was simulated, or across one of its layers. Whether and where the real crystal orders would depend on its anisotropy and on quantum fluctuations, which are left out.", "The remaining notes are on the crystal's structure and ground state.", "The crystal's relaxation moved far from the starting structure."]}, "run_times": {"this_property": ["r²SCAN+rVV10 single point, 13 runs (spin-polarised): from 60 s to 3.0 min (both of those: 18 atoms, 225 k-points) on 4 vCPUs (Intel Xeon), summing to 24 min.", "r²SCAN+rVV10 single point, 12 runs (spin-polarised): from 17 s (18 atoms, 192 k-points) to 4.4 min (27 atoms, 147 k-points) on 16 vCPUs (Intel Xeon), summing to 23 min.", "UppASD, classical Heisenberg Monte Carlo temperature scan with the model's ground state and spin waves (4 spins and 48 couplings per cell, supercells of some thousands of spins): 21 s on 16 vCPUs (AMD EPYC).", "Together these used 7.8 vCPU-hours."]}}